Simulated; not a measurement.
{"material": "GaN with Zn on 4.17% of the cation sites and Nb on 2.08% of the cation sites, stress-free", "wanted": "its permittivity, stiffness and piezoelectric constants", "series": ["GaN with 2 X on cation sites and 1 Nb on cation sites, in a cell of 48 formula units, stress-free: the element X changes", "GaN with 2 Zn on cation sites and 1 X on cation sites, in a cell of 48 formula units, stress-free: the element X changes", "GaN with 2n Zn on cation sites and n Nb on cation sites, in a cell of 48 formula units, stress-free: the number n changes"], "method": "Plane-wave PAW DFT in our DFT code, at 0 K, in a neutral periodic cell of 48 formula units, Ga45Zn2NbN48, with a smooth cutoff centred at 570 eV (510 in HSE06). Structures were searched with the learned potential PET-MAD, and relaxed on the forces of r²SCAN+rVV10. The cations are in one fixed quasi-random arrangement. The cell's a and c are relaxed, and it keeps its hexagonal shape. Values in r²SCAN, PBEsol, LDA and HSE06 are each relaxed again in that functional, on its own lattice. Gaps are between the last filled and the first empty level on four k-points that include Γ, after a search for lower electronic states. Optical permittivities and Born charges are by perturbation theory, on k-points that our DFT code refines. The ions' harmonic response, the stiffness and the Berry phases are by finite differences on a shifted 2×2×2 k-mesh, and in HSE06 on those four points.", "definitions": "Permittivities are relative and at fixed strain, stiffnesses are at fixed field, and piezoelectric constants are the proper ones. All are those of one domain, with no part from moving walls, hopping defects or a change of phase. Axis 3 is c, from a cation to the anion that it bonds along c, and the tensors are averaged about it. d33f = e33/C33 and e31f = e31 − e33·C13/C33 are a clamped film's, kt² = e33²/(e33² + ε₀·ε33·C33), and the sound speed is the longitudinal one at open circuit. The effective polar frequency is that at which one vibration with all the Born charges' strength would give the ions' part of the permittivity. The shifts are means along axis 3, for a field or a strain along it, and linearity is tested only there. Coordinations are Hoppe's effective ones.", "known_errors": ["Mean errors of r²SCAN+rVV10 against measurements at room temperature, with marks that were set beforehand: undoped wurtzites' stiffness, 5% on 15 values (mark 10%); undoped wurtzites' piezoelectric constants, 17% on 6 values (mark 20%); undoped wurtzites' static permittivity, 8% on 5 values (mark 15%); d33 in wurtzite alloys other than AlScN, 57% on 4 values (mark 30%), which misses; their gain in d33, 37% on 6 changes with doping (mark 50%); wurtzites' optical permittivity, 12% on 11 values (mark 10%) and 37% on 5 changes with doping (mark 50%), which misses.", "For GaN alone, the sizes were off by these amounts: static permittivity +0 to +1% (2 values); stiffness −2 to +5% (5 values); optical permittivity +1% (1 value).", "Most alloys' measured values are films' or resonators', and laboratories differ by up to about half, so that error may not all be the method's. Strained films, GaN's piezoelectric constants and hosts other than AlN, GaN and ZnO weren't checked against measurements.", "Against denser k-meshes, in three alloys, the semilocal permittivities, stiffnesses and e33 moved by 0.2% at most, and the shears' e by under 2%.", "In 8 polar cells VASP, along our DFT code's patterns of shifts, differed on average by 12.6% in the ions' part of ε33, 1.2% in e33 and 0.3% in C33.", "In 12 nitride alloys, the standard deviation between two or three quasi-random arrangements was 0 to 8% in e33, 1 to 12% in d33f and 0 to 5% in ε33."], "phases": {"wurtzite": {"static_permittivity_33": {"r²SCAN+rVV10": 11.17, "r²SCAN": 11.27, "PBEsol": 11.9, "LDA": 11.39, "HSE06": 10.9}, "static_permittivity_11": {"r²SCAN+rVV10": 9.96, "r²SCAN": 10.03, "PBEsol": 10.58, "LDA": 10.16, "HSE06": 9.66}, "optical_permittivity_33": {"r²SCAN+rVV10": 5.74, "r²SCAN": 5.73, "PBEsol": 6.27, "LDA": 6.07, "HSE06": 5.36}, "optical_permittivity_11": {"r²SCAN+rVV10": 5.54, "r²SCAN": 5.53, "PBEsol": 6.04, "LDA": 5.85, "HSE06": 5.2}, "e33_C_per_m2": {"r²SCAN+rVV10": 0.82, "r²SCAN": 0.75, "PBEsol": 0.78, "LDA": 0.85, "HSE06": 0.79}, "e31_C_per_m2": {"r²SCAN+rVV10": -0.43, "r²SCAN": -0.4, "PBEsol": -0.42, "LDA": -0.46, "HSE06": -0.4}, "e15_C_per_m2": {"r²SCAN+rVV10": -0.3, "r²SCAN": -0.27, "PBEsol": -0.28, "LDA": -0.31, "HSE06": -0.28}, "d33_pm_per_V": {"r²SCAN+rVV10": 2.9, "r²SCAN": 2.7, "PBEsol": 3.0, "LDA": 3.0, "HSE06": 2.8}, "d31_pm_per_V": {"r²SCAN+rVV10": -1.5, "r²SCAN": -1.4, "PBEsol": -1.5, "LDA": -1.6, "HSE06": -1.4}, "d15_pm_per_V": {"r²SCAN+rVV10": -3.2, "r²SCAN": -2.9, "PBEsol": -3.2, "LDA": -3.4, "HSE06": -2.9}, "d33f_pm_per_V": {"r²SCAN+rVV10": 2.14, "r²SCAN": 1.99, "PBEsol": 2.16, "LDA": 2.2, "HSE06": 2.08}, "e31f_C_per_m2": {"r²SCAN+rVV10": -0.65, "r²SCAN": -0.59, "PBEsol": -0.63, "LDA": -0.69, "HSE06": -0.61}, "thickness_coupling_kt2_percent": {"r²SCAN+rVV10": 1.8, "r²SCAN": 1.5, "PBEsol": 1.6, "LDA": 1.8, "HSE06": 1.7}, "C33_GPa": {"r²SCAN+rVV10": 384, "r²SCAN": 380, "PBEsol": 363, "LDA": 389, "HSE06": 381}, "C11_GPa": {"r²SCAN+rVV10": 352, "r²SCAN": 349, "PBEsol": 332, "LDA": 354, "HSE06": 354}, "C12_GPa": {"r²SCAN+rVV10": 136, "r²SCAN": 132, "PBEsol": 128, "LDA": 138, "HSE06": 133}, "C13_GPa": {"r²SCAN+rVV10": 101, "r²SCAN": 97, "PBEsol": 95, "LDA": 103, "HSE06": 99}, "C44_GPa": {"r²SCAN+rVV10": 92, "r²SCAN": 93, "PBEsol": 87, "LDA": 91, "HSE06": 96}, "sound_speed_along_c_km_per_s": {"r²SCAN+rVV10": 7.99, "r²SCAN": 7.96, "PBEsol": 7.78, "LDA": 7.95, "HSE06": 7.98}, "gap_eV": {"r²SCAN+rVV10": 2.14, "r²SCAN": 2.14, "PBEsol": 1.68, "LDA": 1.9, "HSE06": 3.03}, "lattice_constants_A": {"r²SCAN+rVV10": [3.187, 5.182], "r²SCAN": [3.194, 5.193], "PBEsol": [3.192, 5.193], "LDA": [3.162, 5.148], "HSE06": [3.195, 5.186]}, "what_explains_them_in_r²SCAN+rVV10": {"c_over_a": 1.626, "mean_u": 0.377, "least_and_most_buckling_of_a_column_A": [0.61, 0.66], "volume_per_cation_site_A3": 22.79, "density_g_per_cm3": 6.123, "by_element": {"Ga": {"coordination": 4.0, "bond_A": 1.944, "bader_charge_e": 1.67, "born_charge_11_33_e": [2.66, 2.79], "shift_against_N_pm_per_MV_per_cm": 0.24, "shift_against_N_pm_per_percent_of_strain": 0.85}, "Zn": {"coordination": 4.0, "bond_A": 2.019, "bader_charge_e": 1.12, "born_charge_11_33_e": [1.89, 2.02], "shift_against_N_pm_per_MV_per_cm": 0.25, "shift_against_N_pm_per_percent_of_strain": 1.03}, "Nb": {"coordination": 4.0, "bond_A": 1.949, "bader_charge_e": 2.38, "born_charge_11_33_e": [3.86, 4.53], "shift_against_N_pm_per_MV_per_cm": 0.24, "shift_against_N_pm_per_percent_of_strain": 1.65}, "N": {"coordination": 4.0, "bond_A": 1.947, "bader_charge_e": -1.66, "born_charge_11_33_e": [-2.65, -2.79]}}, "effective_polar_frequency_11_33_per_cm": [545, 518], "ions'_part_of_the_permittivity_33": {"linear": 5.43, "between fields of ±1 MV/cm": 5.43}, "with_the_ions_clamped": {"e33_C_per_m2": -0.89, "C33_GPa": 456}, "ions'_part_of_e33_C_per_m2": {"linear": 1.72, "between strains of ±0.5%": 1.72}}}}, "changes": {"from": "GaN, stress-free", "the wurtzite phase's static permittivity along c": {"r²SCAN+rVV10": 0.63, "r²SCAN": 0.64, "PBEsol": 0.71, "LDA": 0.69, "HSE06": 0.62, "methods_agree_on_the_sign": "yes"}, "the wurtzite phase's e33, in C/m²": {"r²SCAN+rVV10": 0.03, "r²SCAN": 0.02, "PBEsol": 0.03, "LDA": 0.04, "HSE06": 0.02, "methods_agree_on_the_sign": "yes"}, "the wurtzite phase's d33 with its plane clamped, in pm/V": {"r²SCAN+rVV10": 0.18, "r²SCAN": 0.17, "PBEsol": 0.2, "LDA": 0.22, "HSE06": 0.16, "methods_agree_on_the_sign": "yes"}, "the wurtzite phase's thickness coupling kt², in %": {"r²SCAN+rVV10": 0.2, "r²SCAN": 0.1, "PBEsol": 0.1, "LDA": 0.1, "HSE06": 0.1, "methods_agree_on_the_sign": "too close to tell"}, "the wurtzite phase's C33, in GPa": {"r²SCAN+rVV10": -20, "r²SCAN": -19, "PBEsol": -19, "LDA": -20, "HSE06": -20, "methods_agree_on_the_sign": "yes"}}, "r²SCAN+rVV10_structure_of_the_wurtzite_phase": {"cell_A": [[9.56, 0.0, 0.0], [0.0, 11.039, 0.0], [0.0, 0.0, 10.365]], "fractional_positions": {"Ga": "0.0008 0.0009 0.9993; 0.1672 0.2502 0.9989; 0.0014 0.1670 0.2505; 0.1665 0.4152 0.2509; 0.0030 0.0003 0.5004; 0.1685 0.2498 0.5001; 0.0009 0.1674 0.7492; 0.1686 0.4166 0.7492; 0.0006 0.4992 0.9990; 0.1667 0.7505 0.9988; 0.0057 0.6646 0.2524; 0.1666 0.9172 0.2522; 0.0002 0.4987 0.5021; 0.1663 0.7520 0.5011; 0.0011 0.6656 0.7489; 0.1676 0.9177 0.7501; 0.3326 0.0009 0.9985; 0.4997 0.2502 0.9991; 0.3322 0.1668 0.2516; 0.4945 0.4118 0.2518; 0.4980 0.2480 0.5017; 0.3347 0.1657 0.7489; 0.3339 0.4990 0.9993; 0.4976 0.7509 0.9931; 0.3275 0.6647 0.2523; 0.4983 0.9231 0.2532; 0.3325 0.4994 0.5023; 0.4943 0.7544 0.5029; 0.3319 0.6651 0.7485; 0.4986 0.9186 0.7494; 0.6666 0.0008 0.9993; 0.8332 0.2489 0.9987; 0.6664 0.1671 0.2510; 0.8386 0.4121 0.2520; 0.6653 0.0002 0.5011; 0.8335 0.2479 0.5010; 0.6648 0.1671 0.7489; 0.8331 0.4165 0.7490; 0.6655 0.4968 0.9929; 0.8357 0.7514 0.9932; 0.8350 0.9236 0.2527; 0.6667 0.4941 0.5046; 0.8384 0.7533 0.5029; 0.6669 0.6658 0.7484; 0.8340 0.9186 0.7492", "Zn": "0.3322 0.0015 0.5020; 0.4987 0.4155 0.7501", "Nb": "0.6668 0.6669 0.2474", "N": "0.0004 0.0007 0.1875; 0.1661 0.2503 0.1871; 0.0003 0.1669 0.4382; 0.1654 0.4176 0.4379; 0.0002 0.0007 0.6888; 0.1669 0.2502 0.6885; 0.0001 0.1669 0.9380; 0.1666 0.4171 0.9386; 0.9996 0.5002 0.1881; 0.1664 0.7500 0.1874; 0.9990 0.6652 0.4390; 0.1610 0.9134 0.4362; 0.0001 0.4994 0.6894; 0.1656 0.7509 0.6891; 0.0002 0.6662 0.9384; 0.1657 0.9162 0.9398; 0.3325 0.9999 0.1874; 0.5005 0.2486 0.1883; 0.3328 0.1726 0.4353; 0.5005 0.4176 0.4383; 0.3325 0.9990 0.6959; 0.5000 0.2443 0.6865; 0.3332 0.1672 0.9392; 0.4994 0.4164 0.9461; 0.3326 0.5002 0.1894; 0.4983 0.7498 0.1876; 0.3331 0.6670 0.4384; 0.5061 0.9139 0.4363; 0.3278 0.5030 0.6865; 0.5003 0.7499 0.6894; 0.3326 0.6664 0.9384; 0.5007 0.9168 0.9397; 0.6671 0.9999 0.1878; 0.8335 0.2491 0.1876; 0.6672 0.1664 0.4380; 0.8336 0.4154 0.4383; 0.6675 0.9990 0.6891; 0.8334 0.2497 0.6888; 0.6668 0.1664 0.9383; 0.8338 0.4162 0.9388; 0.6677 0.4992 0.1898; 0.8353 0.7513 0.1882; 0.6676 0.6662 0.4347; 0.8337 0.9173 0.4390; 0.6727 0.5033 0.6875; 0.8340 0.7511 0.6894; 0.6671 0.6667 0.9410; 0.8337 0.9173 0.9386"}}, "run_times": ["one phase's search with PET-MAD, and its r²SCAN+rVV10 relaxations in our DFT code, 2 runs (96 atoms): 145 to 212 s each on 8 vCPUs (AMD EPYC).", "r²SCAN+rVV10 relaxations and responses to fields and strains, for 1 phase, in our DFT code (96 atoms): 104 s on one H200.", "the phases relaxed again in r²SCAN, in our DFT code, with steps from PET-MAD (96 atoms): 74 s on 8 vCPUs (AMD EPYC).", "r²SCAN relaxations and responses to fields and strains, for 1 phase, in our DFT code (96 atoms): 68 s on one H200.", "the phases relaxed again in PBEsol, in our DFT code, with steps from PET-MAD (96 atoms): 45 s on 8 vCPUs (AMD EPYC).", "PBEsol relaxations and responses to fields and strains, for 1 phase, in our DFT code (96 atoms): 62 s on one H200.", "the phases relaxed again in LDA, in our DFT code, with steps from PET-MAD (96 atoms): 34 s on 8 vCPUs (AMD EPYC).", "LDA relaxations and responses to fields and strains, for 1 phase, in our DFT code (96 atoms): 56 s on one H200.", "HSE06 relaxations and responses to fields and strains, for 1 phase, in our DFT code (96 atoms): 170 s on one H200."]}